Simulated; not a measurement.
{"formula": "Bi2Ge2O7", "space_group": "C2/m", "property": "elastic stiffness", "method": {"name": "r²SCAN, from the stresses under strains of about 1% with the atoms relaxed, at 0 K", "program": "dft", "known_error": "In our tests of r²SCAN on semiconductors and insulators without moments, the bulk modulus was typically 6% from the measured one (167 crystals), and the shear modulus 4%, mostly too high (57)."}, "notes": ["The constants are the independent ones, in Voigt's notation, with x along a and y in the plane of a and b.", "The values leave out spin–orbit coupling.", "The remaining notes are on the crystal's structure and ground state.", "With spin–orbit coupling a gap in r²SCAN is usually too narrow, so it needn't be nearer the real one than the gap without."], "caution": "The crystal's structure or ground state is in some doubt; see the notes after the results.", "values": {"bulk_modulus_GPa": null, "shear_modulus_GPa": null, "young_modulus_GPa": null, "poisson_ratio": null, "elastically_stable": false, "elastic_constants_GPa": {"C11": 256, "C12": 53.3, "C13": 98.6, "C22": 70.2, "C23": 68.7, "C33": 155, "C44": 41.6, "C55": 66.3, "C66": 5.2, "C15": -13.2, "C25": 29.1, "C35": 12.8, "C46": 32.2}, "density_g_per_cm3": 6.91}, "structure": {"cell": {"a": 7.324, "b": 9.102, "c": 4.935, "beta": 99.45}, "sites": [["Bi", "4g", 0, 0.2992, 0], ["Ge", "4i", 0.2296, 0, 0.4336], ["O", "2c", 0, 0, 0.5], ["O", "4i", 0.3816, 0, 0.7513], ["O", "8j", 0.2614, 0.1588, 0.2494]], "relaxed_in": "r²SCAN", "starting_structure": "a calculated one, made by putting other elements into a structure from the Materials Project or the Crystallography Open Database and relaxing it with the learned potential PET-OMat"}, "ground_state": {"method": "r²SCAN", "program": "dft", "energy_above_hull_meV_per_atom": 48, "magnetic_order": "none"}, "notes_on_the_results": {"notes": ["The crystal is mechanically unstable, and has no moduli: a strain in the proportions ε₄ = −0.6, ε₆ = 1 lowers its energy.", "The remaining notes are on the crystal's structure and ground state.", "Learned potentials relaxed some other structures of this formula and put them higher, and DFT didn't calculate them, so one may still be lower.", "Without spin–orbit coupling, a wide gap in r²SCAN of an oxide of Bi is typically within about 10% of the measured edge of absorption."]}, "run_times": {"this_property": ["r²SCAN relaxation in a fixed cell for the elastic constants, 9 runs (11 atoms, 120 k-points): from 7 s (2 steps) to 20 s (6 steps) on 16 vCPUs (AMD EPYC), summing to 2.1 min."]}}